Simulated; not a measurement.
{"formula": "BaSe", "space_group": "Fm-3m", "property": "a calculation that gave no result", "of": {"calculation": "a search for hops in a learned potential", "settings": {"ion": "Se", "by": "interstitial"}}, "method": {"name": "a search for hops in a learned potential, for the crystal as relaxed in r²SCAN+rVV10", "program": "UPET 0.3.1, and the DFT code"}, "notes": ["The remaining notes are on the crystal's structure and ground state.", "The gap in r²SCAN+rVV10 is typically 20 to 30% too narrow, by our tests."], "structure": {"cell": {"a": 6.609}, "sites": [["Ba", "4a", 0, 0, 0], ["Se", "4b", 0.5, 0.5, 0.5]], "relaxed_in": "r²SCAN+rVV10", "starting_structure": "a measured one from the Crystallography Open Database"}, "ground_state": {"method": "r²SCAN+rVV10", "program": "dft", "energy_above_hull_meV_per_atom": 0, "magnetic_order": "none"}, "notes_on_the_results": {"notes": ["No barrier is given for interstitial Se, since the learned potential PET-MAD lets the extra Se bond to another, as a neutral atom would and an ion wouldn't, so it may have missed the ion's own hops. So DFT had no sound path to calculate. The search ran in the learned potential PET-MAD, in a supercell of 54 atoms that repeats every 14.0 Å, with the crystal's lattice held. The interstitial and its saddles were then relaxed again in a cell of 324 atoms (24.3 Å), whose energies are given. The potential has no notion of charge. The interstitial is a pair of Se atoms 2.35 Å apart that share one Se site. Energies are counted from the interstitial's lowest form. The lowest hops are one in which 3 atoms move together, by 2.32, 1.19 and 1.16 Å, with its saddle at 0.16 eV; one in which the interstitial only turns in place, 2 atoms moving by 1.19 and 1.16 Å, at 0.34 eV; one in which the interstitial only turns in place, 2 atoms moving by 1.68 and 1.64 Å, at 0.39 eV. Of 7 candidate hops, all were followed to a saddle, and 4 of those proved to be several hops in a row. As the potential relaxes them, without DFT, the hops that it followed to a saddle cross the crystal along ⟨110⟩ at 0.16 eV. That figure doesn't count as a value. Every barrier, place, length and energy here, but the perfect crystal's, comes from structures that the learned potential relaxed and DFT didn't. In the supercell the potential has 0.12 eV for the saddle that limits its own easiest path, and on the same structures, with no atom moved, a second potential, PET-OMat, has −0.02 eV."]}, "run_times": {"this_calculation": ["The learned potential PET-MAD, relaxations and nudged elastic bands for an interstitial's hops, then single points of the smaller cell in PET-OMat (55 atoms, at least 7 paths, minima and saddles relaxed again with 325 atoms): 7.1 min on 16 vCPUs (AMD EPYC)."]}}